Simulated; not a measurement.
{"material": "amorphous Nb₀.₈Ti₀.₂O₂.₄ on Si", "family": "amorphous insulators on silicon, germanium and other cubic channels", "design": {"channel": "Si", "host": "Nb", "guest": "Ti", "share": 0.2, "nitrogen": 0}, "what": "band alignment of amorphous Nb₀.₈Ti₀.₂O₂.₄ and Si(001), as the mean of 10 stacks", "method": "A stack is periodic, with two abrupt interfaces on Si(001), and has no native oxide, interlayer, hydrogen or fixed charge. The insulator has just enough extra anions to take the electrons of the faces' cut bonds. The insulator was melted and quenched between the faces by the learned potential PET-MAD, with every mass set to 25 u, under restraints that keep the channel whole, its back bonds free of anions, the anions apart and the film unpolarised. Then r²SCAN relaxed it for up to about eight steps at one k-point, with the channel's inner planes held, and lined up the two sides by the potentials at their atoms. The insulator's edges are medians over 6 cells of the glass alone, which PET-MAD quenched and r²SCAN relaxed. They are from PBE0 with 1/ε∞ of exact exchange, in one snapshot of PET-MAD's zero-point and 300 K vibrations. The channel's edges are HSE06's at r²SCAN's lattice, with the valence edge raised as spin–orbit coupling raises r²SCAN's. The code is our DFT code, but for the channel's lattice and spin–orbit shift and the glass's ε∞, which are VASP's. The optical permittivity is from r²SCAN in VASP.", "check_against_measurements": {"summary": "This method failed its check, against internal photoemission from one group on 12 channels and photoemission from seven groups on silicon. Between channels, a change in the insulator's conduction edge over the channel's valence edge was 0.68 eV off (root mean square), where 0.5 was allowed and predicting no change gives 0.70. A change of insulator was 0.69 eV off for electrons, against 0.64, and 0.87 for holes, against 0.92. Without silica, both were about twice as far off as predicting no change. Against internal photoemission, the conduction edges of insulators other than silica lay 0.5 eV too low on silicon, on average, and 0.5 eV too high on germanium. Barriers for holes were 0.7 eV too high on average, and Al₂O₃'s and HfO₂'s on silicon 0.9 to 2.3 eV too high. Nine of the alloy channels weren't compared, SiGe among them. The channel's gap, which the barrier for electrons subtracts, is unchecked, as are the density, the permittivity and the bonds.", "properties": {}}, "caveats": ["The potential feels no long-range field, and it sets where the ions near the interface end up, and so the interface's dipole. Melting eight pairs again in r²SCAN moved their mean barriers by up to 0.7 eV, and the standard errors leave that out.", "A stack has a gap if r²SCAN gives it over 0.3 eV at its one k-point. The others are averaged in, and the mean is unsound if they are the majority.", "By our own rule, a cell is partly crystallised if its cations' strongest Bragg peak is over half a perfect crystal's. Glassy ones have 0.15 to 0.4 of it, and some lie between.", "The hybrid's gaps of these glasses can miss those of real films by about 2 eV either way. Silica's is 9.9 eV against a measured 8.9 (Afanas'ev and Stesmans, 2000)."], "percent_of_stacks_with_a_gap": 40.0, "channel_gap_ev": 1.117, "values": {"electron_barrier_ev": null, "hole_barrier_ev": null, "insulator_gap_ev": 5.295}, "standard_errors_of_sampling": {"electron_barrier_ev": 0.074, "hole_barrier_ev": 0.078, "insulator_gap_ev": 0.131}, "standard_deviation_between_stacks_ev": 0.096, "with_the_glass_edges_from": {"r2scan": {"electron_barrier_ev": null, "hole_barrier_ev": null}, "hse06": {"electron_barrier_ev": null, "hole_barrier_ev": null}, "dielectric_dependent_pbe0_at_rest": {"electron_barrier_ev": null, "hole_barrier_ev": null}}, "partly_crystallised_but_counted_with_the_rest": {"stacks": "0 of 10", "cells_of_the_glass": "0 of 6"}, "definitions": "The barrier for holes is the channel's valence edge less the insulator's, and that for electrons is the insulator's conduction edge less the channel's. By our own rule, the glass's valence edge passes over one filled level for every 20 anions, which in oxides usually puts it 0.2 to 0.7 eV under the highest, and with nitrogen can put it further. Its conduction edge passes over up to as many empty levels that are spread over fewer than ten atoms.", "notes_on_the_results": {"why_null": "Most of this design's stacks have no gap, so charge can cross their interfaces and pin the line-up. The mean barriers are left null, as are those of each stack with no gap."}, "run_times": ["r²SCAN and HSE06 on the channel's crystal in our DFT code (8 atoms): 26 s on 16 vCPUs (Intel Xeon).", "melt, quench and vibrations of the glass with PET-MAD, 6 runs (102 atoms): 1,759 to 2,333 s each on 4 vCPUs (AMD EPYC).", "r²SCAN relaxation of the glass in our DFT code, 6 runs (102 atoms): 398 to 823 s each on 16 vCPUs (AMD EPYC).", "levels of the glass in our DFT code, once with HSE06 and twice with dielectric-dependent PBE0, 6 runs (102 atoms): 441 to 710 s each on 16 vCPUs (AMD EPYC).", "melt and quench of the insulator on the channel with PET-MAD, 10 runs (223 atoms): 763 to 1,751 s each on 16 vCPUs (AMD EPYC, Intel Xeon).", "r²SCAN relaxation of the stack in our DFT code, 10 runs (223 atoms): 182 to 575 s each on 16 vCPUs (AMD EPYC, Intel Xeon)."]}